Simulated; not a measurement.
{"material": "HfS₂ on Bi₂Te₂Se", "family": "stacked monolayers of unlike semiconductors", "design": {"first": "Bi2Te2Se", "second": "HfS2"}, "what": "The band offsets of one monolayer on another. The barrier for an electron is the second sheet's conduction edge less the first's, and for a hole the first's valence edge less the second's. Where a sheet's two faces are of different elements, the one named last faces the other sheet. A polar sheet's free structure may be given either way up. No sheet's stability was tested. Structures are Cartesian, in Å.", "method": "The programs are VASP 6.6.1 (our patched build r9) and our DFT code, both without spin polarisation. Each free sheet is relaxed in r²SCAN+rVV10 in VASP, within its structure type, after a rough relaxation in PBEsol. Its band edges against the vacuum are from HSE06 in VASP, plus a shift by spin–orbit coupling. Its r²SCAN edges, which are given for comparison, are also VASP's, without the coupling. For Bi₂Te₂Se, the spin–orbit shift is the difference between HSE06's bands with and without the coupling, in our DFT code. That sheet's bands are then interpolated onto a finer k-mesh, with the help of r²SCAN's bands with the coupling, also from our DFT code. For HfS₂, the spin–orbit shift is from r²SCAN in VASP. A slightly strained common cell gives the spacing, the binding and the dipole that joining makes, which is added to the offsets. The stack is relaxed in r²SCAN+rVV10 in VASP, with no dipole correction. Its binding and dipole are from single points in r²SCAN+rVV10 in our DFT code, with a dipole correction and without spin–orbit coupling. The common cell stands for a twisted or incommensurate stack, on which the spacing and binding depend. The sheets' mixing of states and screening of each other are left out, as are excitons, and an alloy is one ordered cell. The check against measurements used only VASP, with spin–orbit shifts from r²SCAN, so the steps in our DFT code are untested against measurement.", "check_against_measurements": {"summary": "No barrier for electrons was scored against a measurement in this family. Five between dichalcogenides of Mo, W or Pt were missed by 0.07 eV on average (Baranowski 2017, Li 2021, Catanzaro 2023, Zhao 2024, Zhang 2025). The one that was found for another sheet, from MoS₂ into BN, is converted from two measurements for holes that disagree (Xing 2020, Huberich 2026), and the calculation is 1.3 eV under their mean. The barrier for holes failed its check, mostly through doubtful measurements that it missed by up to 2.8 eV, as from WSe₂ into SnS₂ (Zribi 2019). It was 0.4 to 0.5 eV too small into BN from three dichalcogenides (Ulstrup 2019, Sushko 2020, Magorrian 2022), and 0.4 too large from MoSe₂ into PbI₂ (Xiao 2020). From WS₂ into GaS it is 0.97 eV, against 0.58 for stoichiometric GaS and 0.92 for a sulphur-poor film (Lu 2021). The least change below is a guess from those misses. No binding energy was checked.", "properties": {"barrier for electrons": {"bar": "unchecked", "least_change_taken_as_resolved": "0.6 eV"}}, "failed": {"barrier for holes": "an error in a change of 1.12 eV, against a bar of 0.35 and 1.07 for predicting no change, mostly through three doubtful measurements among nine"}}, "caution": "Some of these results are doubtful; see the notes after them.", "first": {"name": "Bi2Te2Se", "formula": "Bi2Te2Se", "structure_type": "five planes, like Bi₂Te₃", "edges_against_the_facing_vacuum_eV": {"r2SCAN": {"valence": -5.644, "conduction": -4.463}, "HSE06": {"valence": -5.813, "conduction": -4.451}, "HSE06_with_spin_orbit_shift": {"valence": -5.609, "conduction": -5.103}}, "edges_in_this_cell's_zone": ["0.14 Å⁻¹ from Γ", "Γ"], "gap_eV": 0.506, "least_direct_gap_eV": 0.747, "vacuum_rise_from_far_to_facing_side_eV": 0.0, "before_relaxing": {"symbols": ["Te", "Bi", "Se", "Bi", "Te"], "cell": [[4.5, 0.0, 0.0], [-2.25, 3.897114, 0.0], [0.0, 0.0, 19.19308]], "positions": [[0.0, 0.0, 7.0], [0.0, 2.598076, 8.5], [2.25, 1.299038, 9.59654], [0.0, 0.0, 10.69308], [0.0, 2.598076, 12.19308]]}, "relaxed": {"symbols": ["Te", "Bi", "Se", "Bi", "Te"], "cell": [[4.287766, 0.0, 0.0], [-2.143883, 3.713314, 0.0], [0.0, 0.0, 21.246226]], "positions": [[0.0, 0.0, 7.0], [0.0, 2.475543, 8.760946], [2.143883, 1.237771, 10.623113], [-0.0, 0.0, 12.48528], [0.0, 2.475543, 14.246226]]}}, "second": {"name": "HfS2", "formula": "HfS2", "structure_type": "octahedra, like CdI₂", "edges_against_the_facing_vacuum_eV": {"r2SCAN": {"valence": -6.692, "conduction": -5.065}, "HSE06": {"valence": -6.999, "conduction": -4.911}, "HSE06_with_spin_orbit_shift": {"valence": -6.925, "conduction": -4.918}}, "edges_in_this_cell's_zone": ["Γ", "M"], "gap_eV": 2.007, "least_direct_gap_eV": 2.883, "vacuum_rise_from_far_to_facing_side_eV": 0.0, "before_relaxing": {"symbols": ["S", "Hf", "S"], "cell": [[3.6465, 0.0, 0.0], [-1.82325, 3.157962, 0.0], [0.0, 0.0, 16.877623]], "positions": [[-0.0, 2.105308, 7.0], [0.0, 0.0, 8.438812], [1.82325, 1.052654, 9.877623]]}, "relaxed": {"symbols": ["S", "Hf", "S"], "cell": [[3.628752, 0.0, 0.0], [-1.814376, 3.142591, 0.0], [0.0, 0.0, 16.875097]], "positions": [[-0.0, 2.095061, 7.0], [-0.0, 0.0, 8.437548], [1.814376, 1.04753, 9.875097]]}}, "alignment": "type I, with both carriers lowest in Bi₂Te₂Se", "barriers_from_first_into_second_eV": {"electron": 0.283, "hole": 1.218}, "stack": {"principal_strains": [[-0.0113, -0.0113], [0.0117, 0.0117]], "spacing_A": 3.478, "rigid_binding_meV_per_A2": 13.33, "rise_of_second_sheet_by_the_dipole_eV": 0.098, "before_relaxing": {"symbols": ["Te", "Bi", "Se", "Bi", "Te", "Te", "Bi", "Se", "Bi", "Te", "Te", "Bi", "Se", "Bi", "Te", "S", "Hf", "S", "S", "Hf", "S", "S", "Hf", "S", "S", "Hf", "S"], "cell": [[7.342553, 0.0, 0.0], [-3.671276, 6.358838, 0.0], [0.0, 0.0, 27.613323]], "positions": [[0.0, 4.239225, 7.0], [2.447518, 4.239225, 8.760946], [1.223759, 2.119613, 10.623113], [0.0, 4.239225, 12.48528], [2.447518, 4.239225, 14.246226], [0.0, 0.0, 7.0], [2.447518, 0.0, 8.760946], [-2.447518, 4.239225, 10.623113], [0.0, 0.0, 12.48528], [2.447518, 0.0, 14.246226], [3.671276, 2.119613, 7.0], [-1.223758, 2.119613, 8.760946], [4.895035, -0.0, 10.623113], [3.671276, 2.119613, 12.48528], [-1.223758, 2.119613, 14.246226], [0.31, 2.289612, 20.613323], [-1.525638, 3.349419, 19.175775], [5.816914, 1.229806, 17.738226], [3.981277, 2.289612, 20.613323], [2.145638, 3.349419, 19.175775], [2.145638, 1.229806, 17.738226], [-1.525638, 5.469031, 20.613323], [0.31, 0.17, 19.175775], [3.981276, 4.409225, 17.738226], [2.145639, 5.469031, 20.613323], [3.981276, 0.17, 19.175775], [0.31, 4.409225, 17.738226]]}, "relaxed": {"symbols": ["Te", "Bi", "Se", "Bi", "Te", "Te", "Bi", "Se", "Bi", "Te", "Te", "Bi", "Se", "Bi", "Te", "S", "Hf", "S", "S", "Hf", "S", "S", "Hf", "S", "S", "Hf", "S"], "cell": [[7.342553, 0.0, 0.0], [-3.671276, 6.358838, 0.0], [0.0, 0.0, 27.613637]], "positions": [[0.001541, 4.239449, 7.000741], [2.449404, 4.240271, 8.777459], [1.227387, 2.11812, 10.648762], [0.00261, 4.240593, 12.51796], [2.442003, 4.239966, 14.30291], [0.001365, 0.000373, 7.0], [2.448509, 0.000885, 8.777404], [4.893728, 4.23833, 10.649673], [0.002333, -0.00133, 12.520192], [2.45108, -0.009881, 14.300072], [3.672759, 2.11983, 7.001609], [-1.221772, 2.118711, 8.777601], [4.89663, 0.00326, 10.648738], [3.671679, 2.121069, 12.51898], [-1.217315, 2.129714, 14.293875], [0.308933, 2.291431, 20.611523], [-1.525464, 3.350815, 19.195311], [5.812797, 1.221804, 17.786585], [3.979259, 2.290852, 20.610379], [2.144113, 3.350931, 19.195166], [2.140808, 1.233828, 17.779687], [-1.526486, 5.468605, 20.613637], [0.310286, 0.16913, 19.193926], [3.982542, 4.409349, 17.774707], [2.143601, 5.467097, 20.612576], [3.97982, 0.167739, 19.195382], [0.303169, 4.407434, 17.766793]]}}, "notes_on_the_results": {"warnings": ["One barrier is too near zero for this method to settle the type of alignment."]}, "run_times": ["HSE06 bands of a free sheet in our DFT code, on 12×12 k-points (5 atoms): 20 s on 16 vCPUs (Intel Xeon).", "HSE06 bands of a free sheet with spin–orbit coupling in our DFT code, on 12×12 k-points (5 atoms): 940 s on 16 vCPUs (Intel Xeon).", "r²SCAN bands of a free sheet with spin–orbit coupling in our DFT code, on 24×24 k-points (5 atoms): 44 s on 16 vCPUs (AMD EPYC).", "single point in r²SCAN+rVV10, in our DFT code, 3 runs (12 to 27 atoms): 14 to 38 s each on 8 vCPUs (AMD EPYC, Intel Xeon)."]}